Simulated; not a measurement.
{"material": "amorphous Hf₀.₈Zr₀.₂O₁.₄₅N₀.₃₆ on Si", "family": "amorphous insulators on silicon, germanium and other cubic channels", "design": {"channel": "Si", "host": "Hf", "guest": "Zr", "share": 0.2, "nitrogen": 0.2}, "what": "one periodic stack of amorphous Hf₀.₈Zr₀.₂O₁.₄₅N₀.₃₆ and Si(001), with two interfaces", "formula": "Hf32Zr8N18O69Si88", "method": "A stack is periodic, with two abrupt interfaces on Si(001), and has no native oxide, interlayer, hydrogen or fixed charge. The insulator has just enough extra anions to take the electrons of the faces' cut bonds. The insulator was melted and quenched between the faces by the learned potential PET-MAD, with every mass set to 25 u, under restraints that keep the channel whole, its back bonds free of anions, the anions apart and the film unpolarised. Then r²SCAN relaxed it for up to about eight steps at one k-point, with the channel's inner planes held, and lined up the two sides by the potentials at their atoms. The insulator's edges are medians over 6 cells of the glass alone, which PET-MAD quenched and r²SCAN relaxed. They are from PBE0 with 1/ε∞ of exact exchange, in one snapshot of PET-MAD's zero-point and 300 K vibrations. The channel's edges are HSE06's at r²SCAN's lattice, with the valence edge raised as spin–orbit coupling raises r²SCAN's. The code is our DFT code, but for the channel's lattice and spin–orbit shift and the glass's ε∞, which are VASP's.", "check_against_measurements": {"summary": "This method failed its check, against internal photoemission from one group on 12 channels and photoemission from seven groups on silicon. Between channels, a change in the insulator's conduction edge over the channel's valence edge was 0.68 eV off (root mean square), where 0.5 was allowed and predicting no change gives 0.70. A change of insulator was 0.69 eV off for electrons, against 0.64, and 0.87 for holes, against 0.92. Without silica, both were about twice as far off as predicting no change. Against internal photoemission, the conduction edges of insulators other than silica lay 0.5 eV too low on silicon, on average, and 0.5 eV too high on germanium. Barriers for holes were 0.7 eV too high on average, and Al₂O₃'s and HfO₂'s on silicon 0.9 to 2.3 eV too high. Nine of the alloy channels weren't compared, SiGe among them. The channel's gap, which the barrier for electrons subtracts, is unchecked, as are the density, the permittivity and the bonds.", "properties": {}}, "caveats": ["The potential feels no long-range field, and it sets where the ions near the interface end up, and so the interface's dipole. Melting eight pairs again in r²SCAN moved their mean barriers by up to 0.7 eV, and the standard errors leave that out.", "A stack has a gap if r²SCAN gives it over 0.3 eV at its one k-point. The others are averaged in, and the mean is unsound if they are the majority.", "By our own rule, a cell is partly crystallised if its cations' strongest Bragg peak is over half a perfect crystal's. Glassy ones have 0.15 to 0.4 of it, and some lie between.", "The hybrid's gaps of these glasses can miss those of real films by about 2 eV either way. Silica's is 9.9 eV against a measured 8.9 (Afanas'ev and Stesmans, 2000)."], "against_photoemission": "This very pair wasn't compared. In the check's HfO₂ on Si, the insulator's conduction edge over the channel's valence edge is 0.65 eV below the median of 3 series of measurements (whose values span 0.1 eV), and the barrier for holes is 1.12 eV above the median of 6 series of measurements (whose values span 0.6 eV). In the check's Hf₀.₉Si₀.₁O₂ on Si, the insulator's conduction edge over the channel's valence edge is 0.25 eV below one group's measured value, and the barrier for holes is 0.63 eV above one group's measured value. Nitrogen moves the valence edge, and this design may miss by another amount.", "this_stack": {"electron_barrier_ev": 0.948, "hole_barrier_ev": 2.568, "r2scan_gap_at_one_k_point_ev": 1.076}, "mean_of_all_stacks": {"electron_barrier_ev": 0.826, "hole_barrier_ev": 2.692, "percent_with_a_gap": 100.0}, "partly_crystallised": false, "strongest_bragg_peak_of_the_cations": 0.279, "mean_atom_of_the_channel_faces": {"bonds_to_insulator_anions": 2.0, "bonds_to_insulator_cations": 0.062, "bonds_along_the_face": 0.0, "share_with_under_four_bonds": 0.0}, "largest_force_left_ev_angstrom": 0.123, "quench_ps": 13.8, "structure_from_learned_potential": {"lattice_angstrom": [[10.88, 0.0, 0.0], [0.0, 10.88, 0.0], [0.0, 0.0, 29.75]], "sites_fractional": [["Si", 0.0163, 0.0052, 0.4622], ["Si", 0.2124, 0.221, 0.454], ["Si", 0.9677, 0.4716, 0.4604], ["Si", 0.2587, 0.756, 0.4581], ["Si", 0.4627, 0.9573, 0.4639], ["Si", 0.7568, 0.27, 0.4563], ["Si", 0.5139, 0.5203, 0.4629], ["Si", 0.7223, 0.7301, 0.4536], ["Si", 0.1123, 0.372, 0.4123], ["Si", 0.3657, 0.1102, 0.4142], ["Si", 0.1203, 0.8696, 0.4132], ["Si", 0.3709, 0.6194, 0.4126], ["Si", 0.6132, 0.3749, 0.4131], ["Si", 0.8724, 0.1196, 0.416], ["Si", 0.6151, 0.8774, 0.4128], ["Si", 0.8726, 0.6212, 0.4129], ["Si", 0.9932, 0.244, 0.3663], ["Si", 0.2445, 0.9928, 0.3657], ["Si", 0.9972, 0.7459, 0.3669], ["Si", 0.2461, 0.495, 0.3672], ["Si", 0.4931, 0.2432, 0.3682], ["Si", 0.7474, 0.9996, 0.3679], ["Si", 0.4952, 0.7473, 0.3663], ["Si", 0.7448, 0.4973, 0.3666], ["Si", 0.125, 0.125, 0.32], ["Si", 0.375, 0.375, 0.32], ["Si", 0.125, 0.625, 0.32], ["Si", 0.375, 0.875, 0.32], ["Si", 0.625, 0.125, 0.32], ["Si", 0.875, 0.375, 0.32], ["Si", 0.625, 0.625, 0.32], ["Si", 0.875, 0.875, 0.32], ["Si", 0.0, 0.0, 0.2743], ["Si", 0.25, 0.25, 0.2743], ["Si", 0.0, 0.5, 0.2743], ["Si", 0.25, 0.75, 0.2743], ["Si", 0.5, 0.0, 0.2743], ["Si", 0.75, 0.25, 0.2743], ["Si", 0.5, 0.5, 0.2743], ["Si", 0.75, 0.75, 0.2743], ["Si", 0.125, 0.375, 0.2286], ["Si", 0.375, 0.125, 0.2286], ["Si", 0.125, 0.875, 0.2286], ["Si", 0.375, 0.625, 0.2286], ["Si", 0.625, 0.375, 0.2286], ["Si", 0.875, 0.125, 0.2286], ["Si", 0.625, 0.875, 0.2286], ["Si", 0.875, 0.625, 0.2286], ["Si", 0.0, 0.25, 0.1828], ["Si", 0.25, 0.0, 0.1828], ["Si", 0.0, 0.75, 0.1828], ["Si", 0.25, 0.5, 0.1828], ["Si", 0.5, 0.25, 0.1828], ["Si", 0.75, 0.0, 0.1828], ["Si", 0.5, 0.75, 0.1828], ["Si", 0.75, 0.5, 0.1828], ["Si", 0.125, 0.125, 0.1371], ["Si", 0.375, 0.375, 0.1371], ["Si", 0.125, 0.625, 0.1371], ["Si", 0.375, 0.875, 0.1371], ["Si", 0.625, 0.125, 0.1371], ["Si", 0.875, 0.375, 0.1371], ["Si", 0.625, 0.625, 0.1371], ["Si", 0.875, 0.875, 0.1371], ["Si", 0.0009, 0.0001, 0.0878], ["Si", 0.2527, 0.2521, 0.0915], ["Si", 0.0004, 0.5036, 0.0923], ["Si", 0.2512, 0.7499, 0.0888], ["Si", 0.5036, 0.0006, 0.0952], ["Si", 0.7582, 0.2416, 0.0917], ["Si", 0.4998, 0.4995, 0.0904], ["Si", 0.7524, 0.7535, 0.0904], ["Si", 0.1413, 0.3948, 0.0481], ["Si", 0.386, 0.1255, 0.0502], ["Si", 0.1299, 0.8795, 0.0404], ["Si", 0.3857, 0.6298, 0.0417], ["Si", 0.6272, 0.3645, 0.0501], ["Si", 0.8879, 0.1328, 0.0392], ["Si", 0.638, 0.8983, 0.0481], ["Si", 0.8764, 0.6254, 0.0449], ["Si", 0.012, 0.288, 0.002], ["Si", 0.2984, 0.981, 0.0031], ["Si", 0.0111, 0.7385, 0.9967], ["Si", 0.2308, 0.5387, 0.9946], ["Si", 0.5125, 0.2378, 0.0016], ["Si", 0.723, 0.0482, 0.9944], ["Si", 0.5081, 0.7811, 0.0052], ["Si", 0.775, 0.458, 0.0066], ["O", 0.2133, 0.6719, 0.5025], ["O", 0.7687, 0.033, 0.5579], ["N", 0.9031, 0.8177, 0.8539], ["O", 0.3021, 0.9876, 0.8323], ["O", 0.3173, 0.2405, 0.7977], ["O", 0.9664, 0.8554, 0.7647], ["Zr", 0.4595, 0.5919, 0.828], ["Hf", 0.066, 0.4578, 0.8065], ["O", 0.122, 0.286, 0.6952], ["O", 0.6839, 0.2284, 0.5014], ["O", 0.2683, 0.4911, 0.9431], ["O", 0.445, 0.377, 0.7391], ["Hf", 0.8447, 0.6416, 0.8448], ["Hf", 0.8343, 0.9332, 0.8019], ["N", 0.3532, 0.1213, 0.6935], ["O", 0.0144, 0.5126, 0.5094], ["O", 0.4315, 0.8998, 0.7452], ["Hf", 0.4747, 0.183, 0.6486], ["N", 0.6722, 0.9343, 0.7684], ["O", 0.126, 0.1074, 0.477], ["N", 0.7288, 0.842, 0.6158], ["O", 0.0973, 0.2919, 0.9548], ["O", 0.9004, 0.5697, 0.9061], ["O", 0.3878, 0.8642, 0.9894], ["O", 0.1728, 0.7942, 0.8838], ["O", 0.879, 0.675, 0.5787], ["O", 0.6511, 0.2776, 0.5994], ["O", 0.0339, 0.2676, 0.81], ["O", 0.5537, 0.9682, 0.8747], ["O", 0.4162, 0.3045, 0.9676], ["Hf", 0.747, 0.4646, 0.7699], ["Hf", 0.2539, 0.627, 0.7506], ["Hf", 0.9401, 0.6775, 0.7414], ["Hf", 0.5961, 0.7628, 0.7488], ["N", 0.0977, 0.5184, 0.6191], ["Hf", 0.0441, 0.6106, 0.5636], ["O", 0.9738, 0.9023, 0.5987], ["O", 0.2096, 0.1794, 0.8827], ["Hf", 0.8785, 0.9118, 0.6563], ["O", 0.3598, 0.5723, 0.597], ["O", 0.1163, 0.456, 0.8745], ["Zr", 0.6293, 0.1351, 0.554], ["O", 0.867, 0.4399, 0.8262], ["Hf", 0.6312, 0.1213, 0.9004], ["O", 0.4556, 0.6276, 0.7573], ["O", 0.6698, 0.2554, 0.8562], ["Hf", 0.1542, 0.9218, 0.6159], ["O", 0.396, 0.4203, 0.8628], ["Hf", 0.9094, 0.9425, 0.9056], ["O", 0.7387, 0.2767, 0.7729], ["N", 0.7588, 0.6615, 0.7755], ["Zr", 0.2956, 0.2792, 0.7299], ["Hf", 0.0234, 0.4424, 0.6774], ["O", 0.54, 0.1334, 0.7868], ["Hf", 0.6937, 0.1178, 0.7408], ["N", 0.8975, 0.385, 0.9835], ["Hf", 0.8479, 0.2305, 0.8293], ["O", 0.4941, 0.0432, 0.5112], ["O", 0.6251, 0.6207, 0.4631], ["Hf", 0.4744, 0.9662, 0.8064], ["O", 0.2742, 0.2712, 0.501], ["N", 0.3707, 0.8431, 0.4852], ["O", 0.4618, 0.2012, 0.8837], ["O", 0.8586, 0.5018, 0.651], ["Hf", 0.0982, 0.8147, 0.8181], ["O", 0.5893, 0.4602, 0.8097], ["O", 0.4779, 0.788, 0.5759], ["Hf", 0.7359, 0.3553, 0.6534], ["Hf", 0.2301, 0.645, 0.6404], ["O", 0.2051, 0.8097, 0.7609], ["Hf", 0.5463, 0.8522, 0.63], ["O", 0.8206, 0.052, 0.693], ["O", 0.8674, 0.7448, 0.6828], ["O", 0.6928, 0.5088, 0.9645], ["O", 0.1652, 0.7468, 0.5848], ["O", 0.8797, 0.1004, 0.7734], ["Hf", 0.7584, 0.6634, 0.9431], ["N", 0.6831, 0.6761, 0.88], ["O", 0.7529, 0.7856, 0.5024], ["Zr", 0.3792, 0.6772, 0.5373], ["O", 0.1208, 0.6407, 0.9767], ["Hf", 0.9725, 0.3956, 0.9182], ["O", 0.9669, 0.9337, 0.506], ["O", 0.5386, 0.0338, 0.6157], ["N", 0.0225, 0.6425, 0.8054], ["O", 0.2956, 0.0472, 0.9539], ["O", 0.8967, 0.2536, 0.8931], ["Zr", 0.3306, 0.1259, 0.5344], ["Hf", 0.0011, 0.137, 0.7088], ["Zr", 0.4911, 0.431, 0.584], ["O", 0.7624, 0.998, 0.9427], ["O", 0.6271, 0.21, 0.6867], ["N", 0.4739, 0.5144, 0.5194], ["O", 0.4305, 0.367, 0.649], ["Hf", 0.8398, 0.8668, 0.5512], ["O", 0.1891, 0.4463, 0.7572], ["Hf", 0.1695, 0.14, 0.8163], ["O", 0.8621, 0.3689, 0.4714], ["Zr", 0.5035, 0.5153, 0.6893], ["O", 0.5115, 0.7795, 0.8208], ["N", 0.6016, 0.7619, 0.9604], ["Zr", 0.2067, 0.9927, 0.9002], ["Hf", 0.3205, 0.3115, 0.9119], ["O", 0.0625, 0.9977, 0.8442], ["O", 0.1515, 0.0891, 0.7514], ["N", 0.6144, 0.1487, 0.9715], ["Hf", 0.2667, 0.9523, 0.7136], ["O", 0.4066, 0.6675, 0.8932], ["N", 0.0657, 0.9934, 0.6733], ["Hf", 0.7523, 0.6524, 0.6343], ["O", 0.9321, 0.4807, 0.7419], ["O", 0.6738, 0.4489, 0.7092], ["Hf", 0.5458, 0.788, 0.8959], ["O", 0.4351, 0.2299, 0.5741], ["O", 0.9151, 0.7891, 0.956], ["Hf", 0.2286, 0.6153, 0.8875], ["O", 0.802, 0.0522, 0.8577], ["N", 0.2782, 0.8355, 0.6599], ["O", 0.0979, 0.626, 0.7031], ["N", 0.6195, 0.5133, 0.6244], ["N", 0.2684, 0.6094, 0.8211], ["O", 0.8984, 0.2814, 0.6758], ["N", 0.59, 0.7163, 0.6817], ["Hf", 0.5015, 0.2945, 0.8221], ["O", 0.3244, 0.566, 0.6906], ["O", 0.0564, 0.9959, 0.9356], ["O", 0.2306, 0.0509, 0.58]]}, "structure_after_r2scan": {"lattice_angstrom": [[10.88, 0.0, 0.0], [0.0, 10.88, 0.0], [0.0, 0.0, 29.75]], "sites_fractional": [["Si", 0.0163, 0.0102, 0.4583], ["Si", 0.2113, 0.2259, 0.4512], ["Si", 0.9677, 0.4728, 0.458], ["Si", 0.2556, 0.759, 0.4561], ["Si", 0.4615, 0.9595, 0.4628], ["Si", 0.7551, 0.2742, 0.4535], ["Si", 0.5111, 0.529, 0.4608], ["Si", 0.7224, 0.7329, 0.4524], ["Si", 0.1116, 0.3753, 0.4102], ["Si", 0.3655, 0.1129, 0.4135], ["Si", 0.1193, 0.8729, 0.4114], ["Si", 0.3677, 0.6236, 0.4113], ["Si", 0.6097, 0.379, 0.4121], ["Si", 0.8688, 0.122, 0.4148], ["Si", 0.6133, 0.8788, 0.4122], ["Si", 0.8731, 0.6249, 0.4124], ["Si", 0.9927, 0.2441, 0.3654], ["Si", 0.2457, 0.9942, 0.3649], ["Si", 0.9976, 0.7464, 0.3658], ["Si", 0.2468, 0.4962, 0.3659], ["Si", 0.4939, 0.2439, 0.3674], ["Si", 0.7466, 0.9989, 0.367], ["Si", 0.495, 0.7483, 0.3655], ["Si", 0.7452, 0.499, 0.3662], ["Si", 0.125, 0.125, 0.32], ["Si", 0.375, 0.375, 0.32], ["Si", 0.125, 0.625, 0.32], ["Si", 0.375, 0.875, 0.32], ["Si", 0.625, 0.125, 0.32], ["Si", 0.875, 0.375, 0.32], ["Si", 0.625, 0.625, 0.32], ["Si", 0.875, 0.875, 0.32], ["Si", 0.0, 0.0, 0.2743], ["Si", 0.25, 0.25, 0.2743], ["Si", 0.0, 0.5, 0.2743], ["Si", 0.25, 0.75, 0.2743], ["Si", 0.5, 0.0, 0.2743], ["Si", 0.75, 0.25, 0.2743], ["Si", 0.5, 0.5, 0.2743], ["Si", 0.75, 0.75, 0.2743], ["Si", 0.125, 0.375, 0.2286], ["Si", 0.375, 0.125, 0.2286], ["Si", 0.125, 0.875, 0.2286], ["Si", 0.375, 0.625, 0.2286], ["Si", 0.625, 0.375, 0.2286], ["Si", 0.875, 0.125, 0.2286], ["Si", 0.625, 0.875, 0.2286], ["Si", 0.875, 0.625, 0.2286], ["Si", 0.0, 0.25, 0.1828], ["Si", 0.25, 0.0, 0.1828], ["Si", 0.0, 0.75, 0.1828], ["Si", 0.25, 0.5, 0.1828], ["Si", 0.5, 0.25, 0.1828], ["Si", 0.75, 0.0, 0.1828], ["Si", 0.5, 0.75, 0.1828], ["Si", 0.75, 0.5, 0.1828], ["Si", 0.125, 0.125, 0.1371], ["Si", 0.375, 0.375, 0.1371], ["Si", 0.125, 0.625, 0.1371], ["Si", 0.375, 0.875, 0.1371], ["Si", 0.625, 0.125, 0.1371], ["Si", 0.875, 0.375, 0.1371], ["Si", 0.625, 0.625, 0.1371], ["Si", 0.875, 0.875, 0.1371], ["Si", 0.0016, 0.9989, 0.0879], ["Si", 0.2536, 0.2508, 0.0916], ["Si", 0.0007, 0.502, 0.0919], ["Si", 0.252, 0.7491, 0.0887], ["Si", 0.5035, 0.0002, 0.0949], ["Si", 0.7584, 0.2413, 0.0914], ["Si", 0.5003, 0.4989, 0.0903], ["Si", 0.7518, 0.7529, 0.0902], ["Si", 0.142, 0.3922, 0.0477], ["Si", 0.3842, 0.123, 0.0494], ["Si", 0.1298, 0.878, 0.04], ["Si", 0.3852, 0.6286, 0.041], ["Si", 0.6274, 0.3642, 0.0494], ["Si", 0.888, 0.1297, 0.0385], ["Si", 0.6358, 0.8953, 0.0474], ["Si", 0.873, 0.6222, 0.0442], ["Si", 0.0144, 0.2857, 0.0013], ["Si", 0.298, 0.9776, 0.0015], ["Si", 0.0108, 0.7348, 0.9976], ["Si", 0.2296, 0.5378, 0.9946], ["Si", 0.513, 0.2355, 0.002], ["Si", 0.7216, 0.0444, 0.9948], ["Si", 0.5068, 0.779, 0.0038], ["Si", 0.7757, 0.4534, 0.0042], ["O", 0.2053, 0.6781, 0.5006], ["O", 0.7789, 0.0412, 0.5543], ["N", 0.9156, 0.8181, 0.8512], ["O", 0.3153, 0.9959, 0.8302], ["O", 0.327, 0.2496, 0.7957], ["O", 0.971, 0.8578, 0.7616], ["Zr", 0.467, 0.5948, 0.8251], ["Hf", 0.0694, 0.4586, 0.8041], ["O", 0.1297, 0.2921, 0.69], ["O", 0.6809, 0.2339, 0.4986], ["O", 0.2679, 0.4924, 0.9426], ["O", 0.4406, 0.3866, 0.7268], ["Hf", 0.8506, 0.6427, 0.8432], ["Hf", 0.8411, 0.9352, 0.8001], ["N", 0.3614, 0.1275, 0.69], ["O", 0.0169, 0.511, 0.5071], ["O", 0.4379, 0.9046, 0.7431], ["Hf", 0.4821, 0.1931, 0.6455], ["N", 0.6784, 0.9384, 0.766], ["O", 0.1225, 0.1144, 0.4731], ["N", 0.7379, 0.8497, 0.6122], ["O", 0.1027, 0.2899, 0.9542], ["O", 0.902, 0.5685, 0.9042], ["O", 0.3893, 0.8635, 0.9854], ["O", 0.1826, 0.7944, 0.8806], ["O", 0.8899, 0.6814, 0.5735], ["O", 0.6609, 0.2825, 0.5962], ["O", 0.0401, 0.2685, 0.8066], ["O", 0.5607, 0.9708, 0.8739], ["O", 0.417, 0.305, 0.9685], ["Hf", 0.7489, 0.4677, 0.7662], ["Hf", 0.2604, 0.6299, 0.7485], ["Hf", 0.9444, 0.6808, 0.738], ["Hf", 0.602, 0.7659, 0.7454], ["N", 0.1045, 0.5301, 0.6146], ["Hf", 0.057, 0.6202, 0.5572], ["O", 0.9839, 0.9025, 0.5958], ["O", 0.2157, 0.182, 0.8802], ["Hf", 0.8863, 0.9187, 0.6531], ["O", 0.3715, 0.5845, 0.597], ["O", 0.1206, 0.4597, 0.8716], ["Zr", 0.6353, 0.1382, 0.5517], ["O", 0.8716, 0.4425, 0.8217], ["Hf", 0.638, 0.1208, 0.9012], ["O", 0.4644, 0.6315, 0.7554], ["O", 0.6765, 0.2531, 0.8555], ["Hf", 0.1628, 0.933, 0.6122], ["O", 0.3979, 0.4205, 0.864], ["Hf", 0.9058, 0.9325, 0.906], ["O", 0.7484, 0.2805, 0.7697], ["N", 0.7622, 0.6638, 0.7733], ["Zr", 0.298, 0.2824, 0.7271], ["Hf", 0.0302, 0.4492, 0.673], ["O", 0.5463, 0.139, 0.786], ["Hf", 0.6992, 0.1231, 0.7387], ["N", 0.9018, 0.3836, 0.9822], ["Hf", 0.8538, 0.2333, 0.8276], ["O", 0.4981, 0.0433, 0.5096], ["O", 0.6318, 0.6177, 0.4617], ["Hf", 0.4846, 0.9682, 0.8045], ["O", 0.2718, 0.2799, 0.498], ["N", 0.3694, 0.8442, 0.4831], ["O", 0.4683, 0.2024, 0.8863], ["O", 0.8663, 0.5057, 0.6458], ["Hf", 0.1043, 0.8151, 0.8152], ["O", 0.589, 0.455, 0.8068], ["O", 0.4906, 0.7974, 0.572], ["Hf", 0.7438, 0.3607, 0.65], ["Hf", 0.2345, 0.6555, 0.638], ["O", 0.2112, 0.812, 0.7579], ["Hf", 0.5543, 0.8598, 0.6267], ["O", 0.829, 0.0572, 0.6912], ["O", 0.8747, 0.7504, 0.6792], ["O", 0.6951, 0.4993, 0.9608], ["O", 0.1832, 0.756, 0.5804], ["O", 0.8828, 0.1021, 0.7726], ["Hf", 0.76, 0.6572, 0.9431], ["N", 0.6937, 0.6877, 0.8788], ["O", 0.7527, 0.7924, 0.5006], ["Zr", 0.3754, 0.6915, 0.5374], ["O", 0.1183, 0.6374, 0.9771], ["Hf", 0.982, 0.3988, 0.9177], ["O", 0.9727, 0.9354, 0.5023], ["O", 0.5455, 0.0423, 0.6132], ["N", 0.0275, 0.6431, 0.8015], ["O", 0.2896, 0.0463, 0.9527], ["O", 0.9044, 0.2626, 0.8904], ["Zr", 0.3376, 0.1375, 0.5305], ["Hf", 0.0086, 0.1443, 0.7054], ["Zr", 0.5023, 0.4392, 0.5785], ["O", 0.7594, 0.9927, 0.9429], ["O", 0.6341, 0.2147, 0.684], ["N", 0.4663, 0.5294, 0.5165], ["O", 0.4391, 0.3766, 0.6407], ["Hf", 0.8469, 0.8735, 0.5478], ["O", 0.1897, 0.4516, 0.7535], ["Hf", 0.1797, 0.1448, 0.8135], ["O", 0.8619, 0.3707, 0.469], ["Zr", 0.5077, 0.5239, 0.6819], ["O", 0.5186, 0.7821, 0.8198], ["N", 0.6023, 0.7546, 0.9594], ["Zr", 0.2092, 0.9939, 0.8968], ["Hf", 0.3214, 0.3124, 0.9133], ["O", 0.0773, 0.9988, 0.8373], ["O", 0.1623, 0.1003, 0.7475], ["N", 0.6154, 0.1466, 0.972], ["Hf", 0.2759, 0.959, 0.7108], ["O", 0.4152, 0.666, 0.8907], ["N", 0.0715, 0.0028, 0.6694], ["Hf", 0.7639, 0.6579, 0.6286], ["O", 0.9315, 0.4867, 0.7365], ["O", 0.6766, 0.4549, 0.7052], ["Hf", 0.5506, 0.7906, 0.8953], ["O", 0.4461, 0.2383, 0.5689], ["O", 0.9169, 0.7842, 0.9559], ["Hf", 0.2387, 0.6157, 0.8852], ["O", 0.8123, 0.0511, 0.8579], ["N", 0.2859, 0.8485, 0.656], ["O", 0.1034, 0.6306, 0.6995], ["N", 0.6313, 0.5214, 0.6189], ["N", 0.2784, 0.6109, 0.8187], ["O", 0.9065, 0.287, 0.6712], ["N", 0.597, 0.7229, 0.678], ["Hf", 0.5051, 0.2928, 0.8262], ["O", 0.3338, 0.5858, 0.6878], ["O", 0.0543, 0.9964, 0.9298], ["O", 0.2396, 0.062, 0.5767]]}, "definitions": "The barrier for holes is the channel's valence edge less the insulator's, and that for electrons is the insulator's conduction edge less the channel's. By our own rule, the glass's valence edge passes over one filled level for every 20 anions, which in oxides usually puts it 0.2 to 0.7 eV under the highest, and with nitrogen can put it further. Its conduction edge passes over up to as many empty levels that are spread over fewer than ten atoms.", "run_times": ["r²SCAN and HSE06 on the channel's crystal in our DFT code (8 atoms): 26 s on 16 vCPUs (Intel Xeon).", "melt, quench and vibrations of the glass with PET-MAD, 6 runs (99 atoms): 2,174 to 2,354 s each on 4 vCPUs (AMD EPYC).", "r²SCAN relaxation of the glass in our DFT code, 6 runs (99 atoms): 204 to 895 s each on 16 vCPUs (AMD EPYC, Intel Xeon).", "levels of the glass in our DFT code, once with HSE06 and twice with dielectric-dependent PBE0, 6 runs (99 atoms): 381 to 1,133 s each on 16 vCPUs (AMD EPYC, Intel Xeon).", "melt and quench of the insulator on the channel with PET-MAD, 10 runs (215 atoms): 589 to 1,355 s each on 16 vCPUs (AMD EPYC, Intel Xeon).", "r²SCAN relaxation of the stack in our DFT code, 10 runs (215 atoms): 275 to 471 s each on 16 vCPUs (Intel Xeon)."]}